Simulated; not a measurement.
{"formula": "CrBr3", "space_group": "R-3", "property": "relaxed structure and ground state", "method": {"name": "r²SCAN+D4", "program": "dft", "in_general": "The crystal is relaxed with density functional theory in a plane-wave PAW code, using r²SCAN+D4, with spin. That is r²SCAN, a meta-GGA functional, with the D4 correction for dispersion forces. DFT starts from a learned potential's guess (PET-MAD or PET-OMat) where that lies near the starting structure, and from the starting structure too where the guess goes far. A few collinear magnetic orders are tried wherever a moment survives, and the relaxation keeps the starting symmetry unless such an order lowers it. All this is at 0 K, for perfectly ordered crystals, without zero-point energy, spin–orbit coupling or a Hubbard U. D4 adds an attraction between pairs of atoms, whose strength goes by their elements, their numbers of neighbours and their estimated charges, and a term for triples. For many elements the pairs' strength can change abruptly with the number of neighbours, which put steps of up to 40 meV per atom in the energies of their measured crystals as we scaled the cells. Such steps turned up with Be, Na, Mg, K, Ca, Cr, Mn, Fe, Co, Ni, Rb, Sr, Tc, Ru, Pd, In, Sn, Cs, Ba, Eu, Re, Os, Tl and Pb, though seldom with some of them. Smaller ones, of up to about 7 meV per atom, also turned up with some of the other elements, most often Mo and W.", "caveats": ["It is sometimes given in P3, a subgroup of this structure's R-3."]}, "notes": ["The dispersion term of r²SCAN+D4 can change abruptly with an atom's number of neighbours. As we scaled measured crystals' cells, this put steps of up to 41 meV per atom in the energies of some with Cr. We didn't check this crystal or its elements' references for such a step. One could make its cell and energy wrong."], "structure": {"cell": {"a": 6.345, "c": 18.526}, "sites": [["Cr", "6c", 0, 0, 0.1665], ["Br", "18f", -0.0199, 0.3142, 0.0893]], "relaxed_in": "r²SCAN+D4", "starting_structure": "a measured one from the Crystallography Open Database", "before_relaxation": {"space_group": "R-3", "cell": {"a": 6.26, "c": 18.2}, "sites": [["Cr", "6c", 0, 0, 0.1667], ["Br", "18f", 0, 0.3333, 0.0887]]}}, "values": {"volume_Å3_per_atom": 26.92, "density_g_per_cm3": 4.5, "formation_energy_eV_per_atom": -1.094, "band_gap_eV": 2.04, "least_direct_gap_eV": 2.08, "magnetic_order": "ferromagnetic", "net_spin_moment_μB_per_formula_unit": 3.0, "largest_atomic_spin_moment_μB": 2.85}, "measured": ["Measured at an unlisted temperature: a = 6.260 Å and c = 18.200 Å (Kongelige Norske Videnskapers Selskab, Forhandlinger 5, 42, 1932; COD 1010151). Cells that old were often given in kX units, and so may be 0.2% too short. The relaxed volume is 4.6% larger. In the measured cell, the relaxed fractional coordinates put every atom within 0.13 Å of its measured place."], "notes_on_the_results": {"notes": ["Relaxed CrBr₃: space group R-3, 8 atoms in the primitive cell, 26.92 Å³ per atom, 4.50 g/cm³", "Neighbours: Cr has 6 Br at 2.51 Å [CrBr₆ octahedron, angles 86 to 93°]. Br has 2 Cr at 2.51 Å (94° apart). The shortest Cr–Cr distance is 3.66 Å.", "The strongest bonds, judged by their lengths, form layers, and the shortest contact between those is Br–Br at 3.90 Å.", "DFT ends in this structure both from the starting structure and from a learned potential's guess.", "Formation energy: −1.094 eV per atom, from antiferromagnetic bcc Cr (space group Im-3m) and solid Br₂ (space group Cmce).", "Magnetism: ferromagnetic, with a net moment of 3.00 μB per formula unit (μ₀M = 0.325 T). The moments within atomic spheres, whose radii are about 0.4 of each atom's shortest bond and so grow with it, are Cr 2.85, Br −0.04 μB.", "This is the lowest state found from ten collinear starts. On the structure relaxed from parallel spins, rougher runs with fewer k-points give the states these energies in meV per Cr, by the share of Cr–Cr pairs that are opposed: parallel, 0; none at 3.66 Å, all at 6.17 Å and all at 7.18 Å, +1.1; 1/3 at 3.66 Å, none at 6.17 Å and 4/9 at 7.18 Å, +7.1; 1/3 at 3.66 Å, none at 6.17 Å and 1/3 at 7.18 Å, +7.1; all at 3.66 Å, all at 6.17 Å and 1/3 at 7.18 Å, +16.6. With the full k-points, and relaxed only where that promised a gain, the best other state lies 1.1 meV per Cr higher. The list leaves out further states, from +7.2 up.", "Band gap (r²SCAN+D4): 2.04 eV, indirect, from the zone-boundary point k = (0.5, 0, 0.5) to a point near k = (0.21, 0.31, 1.06). Both edges belong to the majority spin. The least direct gap within one spin is 2.08 eV, at a point near k = (0.3, 0.2, 1). Here k is in the reciprocal axes of the conventional cell."]}, "run_times": {"this_calculation": ["r²SCAN+D4 single point, 12 runs: from 4 s (8 atoms, 3×3×3 k-mesh, light settings) to 9 s (16 atoms, 16 k-points, spin-polarised, light settings) on 4 vCPUs (AMD EPYC), summing to 82 s.", "r²SCAN+D4 single point (32 atoms, 8 k-points, spin-polarised, light settings): 7 s on 16 vCPUs (AMD EPYC).", "r²SCAN+D4 relaxation, 3 runs (spin-polarised): from 5 s (8 atoms, 200 k-points, 2 steps) to 6 s (16 atoms, 100 k-points, 2 steps) on 16 vCPUs (AMD EPYC), summing to 17 s.", "r²SCAN+D4 relaxation, 2 runs (8 atoms, 50 k-points, spin-polarised): 8 s (2 steps) and 12 s (5 steps) on 4 vCPUs (AMD EPYC).", "r²SCAN+D4 single point with band energies, 3 runs (8 atoms, 200 k-points, spin-polarised): from 5 s (bands at 15 k-points) to 7 s (bands at 70 k-points) on 16 vCPUs (AMD EPYC), summing to 18 s.", "Together these used 18 vCPU-minutes."]}}